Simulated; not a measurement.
{"formula": "YbOs2Si2", "space_group": "I4/mmm", "property": "altermagnetism and spin splitting", "method": {"name": "r²SCAN", "program": "dft", "known_error": "Its classing of a given order agreed with a second analysis for all 137 antiferromagnets in our tests, so it is as sure as the calculated order and structure."}, "notes": ["In the calculated order, spins are opposed in half of the Yb–Yb pairs at 4.15 Å and in half at 5.64 Å. The real crystal's pattern can be another.", "The values leave out spin–orbit coupling.", "The remaining notes are on the crystal's structure and ground state.", "r²SCAN binds trivalent Yb too weakly, by about 0.6 eV for each Yb atom beyond its usual error, and divalent YbCl₂ by 0.4, in our tests against measurement. It also puts Yb's filled 4f levels too high, which narrows the gap of a compound of divalent Yb or closes it."], "caution": "The crystal's structure or ground state is in some doubt; see the notes after the results.", "structure": {"cell": {"a": 4.154, "c": 9.635}, "sites": [["Yb", "2a", 0, 0, 0], ["Os", "4d", 0, 0.5, 0.25], ["Si", "4e", 0, 0, 0.3706]], "relaxed_in": "r²SCAN", "starting_structure": "a calculated one from the Materials Project"}, "values": {"is_altermagnet": false, "largest_spin_moment_within_a_sphere_μB": 0.32}, "ground_state": {"method": "r²SCAN", "program": "dft", "energy_above_hull_meV_per_atom": 0, "magnetic_order": "antiferromagnetic", "kind_of_order_is_decided_in_this_method": false}, "notes_on_the_results": {"notes": ["It isn't an altermagnet, since a translation takes one spin's atoms to the other's, which makes the two spins' bands the same at every k-point. None of the orders that were searched is one.", "The remaining notes are on the crystal's structure and ground state.", "The magnetic order is undecided, since the lowest states are too close to rank with confidence. DFT often gives a metal weak moments that the real one lacks, so this one's may not be real.", "Spin–orbit coupling takes the ground state's density of states at the Fermi level from 1.11 to 1.52 per eV per atom. So large a change may come from a sharp peak, and is then unreliable.", "Spin–orbit coupling takes the ground state's largest spin moment from 0.32 to 0.21 μB."]}}